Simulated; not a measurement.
{"material": "amorphous Si₀.₈Sn₀.₂O₁.₂₂N₀.₅₂ on GaN", "family": "amorphous insulators on GaN and silicon carbide", "design": {"channel": "GaN", "host": "Si", "guest": "Sn", "share": 0.2, "nitrogen": 0.3}, "what": "one cell of amorphous Si₀.₈Sn₀.₂O₁.₂₂N₀.₅₂", "formula": "Sn9N24O54Si36", "method": "Quenched from the melt with the learned potential PET-MAD, which also gave the vibrations, and relaxed with its cell in r²SCAN (our DFT code). The gap with vibrations is from one snapshot, so its difference from the gap at rest is noisy. A gap is at Γ. It passes over one filled level for every 20 anions, and up to as many empty ones that are spread over fewer than ten atoms. The optical permittivity is from r²SCAN in VASP.", "check_against_measurements": {"summary": "Barriers for holes were compared with 18 photoemission values from three groups, mostly of simple oxides on GaN. A change of insulator within one group's values was 0.63 eV off, against 1.03 eV for predicting no change, but among the metal oxides alone it was hardly better than predicting no change. Barriers for electrons failed the same check (1.6 eV off, no better than no change), and oxynitrides, the interface's own dipole and the other properties are unchecked.", "properties": {"barrier for holes": {"bar": "missed, with an error in a change of 0.63 eV, where 0.5 was allowed and predicting no change gives 1.03", "least_change_taken_as_resolved": "0.65 eV"}}, "failed": {"barrier for electrons": "an error in a change of 1.63 eV, against a bar of 0.50 and 1.60 for predicting no change"}}, "known_limit": "Against 12 measured cases on GaN and SiC, ten of this method's conduction edges were within about 0.8 eV, as often high as low. MgO's was about 3 eV too low, and that of an oxide of Al and Ti 1.5 eV too high. So a change in the barrier for electrons between insulators was no better than predicting none.", "caveats": ["By our own rule, a cell is partly crystallised if its cations' strongest Bragg peak is over half a perfect crystal's. Glassy ones have 0.15 to 0.4 of it, and some lie between.", "The hybrid's gaps of these glasses can miss those of real films by about 2 eV either way. Silica's is 9.9 eV against a measured 8.9 (Afanas'ev and Stesmans, 2000), and MgO's barriers on GaN are 2.3 eV for holes and 0.1 for electrons, against a measured 1.2 and 2.8 (Supardan and colleagues, 2019)."], "quench_ps": 13.8, "partly_crystallised": false, "density_g_cm3": 3.2, "optical_permittivity_zz": 3.025, "gap_ev": {"r2scan": 2.173, "hse06": 3.131, "dielectric_dependent_pbe0": 4.591, "dielectric_dependent_pbe0_with_vibrations": 4.935}, "cations": {"Si": {"anions_around": 4.0, "median_bond_angstrom": 1.651}, "Sn": {"anions_around": 4.444, "median_bond_angstrom": 2.032}}, "largest_force_left_ev_angstrom": 0.039, "structure_from_learned_potential": {"lattice_angstrom": [[11.955, 0.0, 0.0], [0.0, 11.955, 0.0], [0.0, 0.0, 11.955]], "sites_fractional": [["O", 0.2052, 0.9505, 0.3628], ["O", 0.9945, 0.8707, 0.5007], ["N", 0.2706, 0.5846, 0.2243], ["O", 0.9502, 0.2703, 0.4873], ["Si", 0.5986, 0.665, 0.3836], ["N", 0.3077, 0.325, 0.8704], ["Si", 0.3639, 0.4316, 0.4611], ["O", 0.99, 0.9058, 0.2686], ["Si", 0.4381, 0.3241, 0.82], ["O", 0.3106, 0.5517, 0.4952], ["O", 0.9054, 0.512, 0.5619], ["O", 0.6415, 0.7739, 0.7395], ["Si", 0.6436, 0.3842, 0.7376], ["N", 0.8691, 0.8041, 0.7953], ["Si", 0.6905, 0.6451, 0.0423], ["N", 0.7306, 0.3703, 0.474], ["Si", 0.7115, 0.251, 0.5535], ["Si", 0.3454, 0.6558, 0.8325], ["Si", 0.3124, 0.846, 0.6789], ["Si", 0.2921, 0.6866, 0.4904], ["Sn", 0.5716, 0.8561, 0.2058], ["O", 0.9584, 0.2902, 0.1662], ["Si", 0.6842, 0.4828, 0.2448], ["Si", 0.1628, 0.656, 0.1546], ["O", 0.1193, 0.0077, 0.1144], ["Si", 0.5974, 0.3629, 0.4226], ["Sn", 0.5794, 0.6374, 0.6696], ["O", 0.1899, 0.8859, 0.6331], ["Si", 0.2095, 0.8163, 0.3478], ["O", 0.2114, 0.1485, 0.5177], ["N", 0.3398, 0.7543, 0.3715], ["Si", 0.1622, 0.0761, 0.999], ["O", 0.4125, 0.7554, 0.1703], ["N", 0.9963, 0.8307, 0.0465], ["O", 0.497, 0.6146, 0.3047], ["O", 0.3128, 0.7824, 0.7994], ["Si", 0.9611, 0.6923, 0.7809], ["Si", 0.1403, 0.5701, 0.9206], ["O", 0.4047, 0.1162, 0.4632], ["N", 0.6896, 0.507, 0.6831], ["O", 0.3896, 0.8474, 0.9881], ["O", 0.2293, 0.586, 0.8203], ["Si", 0.4546, 0.7418, 0.0381], ["Si", 0.7668, 0.799, 0.6895], ["N", 0.6292, 0.8056, 0.3603], ["O", 0.6, 0.9998, 0.4609], ["O", 0.5641, 0.6636, 0.5112], ["N", 0.3077, 0.063, 0.9902], ["O", 0.8652, 0.0492, 0.7377], ["N", 0.4562, 0.5877, 0.7695], ["N", 0.1645, 0.7893, 0.2113], ["Si", 0.4652, 0.1151, 0.1959], ["Sn", 0.8891, 0.415, 0.4351], ["O", 0.7877, 0.688, 0.6092], ["O", 0.8089, 0.9289, 0.3793], ["O", 0.7178, 0.2841, 0.6854], ["O", 0.3311, 0.3274, 0.5399], ["O", 0.0881, 0.2658, 0.7886], ["N", 0.4883, 0.2104, 0.0943], ["O", 0.9749, 0.0654, 0.4154], ["N", 0.8221, 0.6725, 0.0464], ["Sn", 0.0524, 0.1067, 0.7292], ["Si", 0.5381, 0.1158, 0.4318], ["Sn", 0.489, 0.0616, 0.7601], ["O", 0.1981, 0.6356, 0.0243], ["Sn", 0.6126, 0.2591, 0.9987], ["O", 0.3248, 0.3983, 0.3354], ["Si", 0.5147, 0.5538, 0.8999], ["O", 0.8905, 0.5755, 0.7667], ["O", 0.3548, 0.3935, 0.1132], ["N", 0.5963, 0.7543, 0.0706], ["O", 0.6376, 0.6041, 0.9221], ["N", 0.047, 0.7217, 0.6783], ["N", 0.7517, 0.9041, 0.591], ["O", 0.1135, 0.2192, 0.3016], ["O", 0.029, 0.6235, 0.1407], ["O", 0.641, 0.0702, 0.6979], ["Si", 0.6978, 0.9046, 0.4542], ["Si", 0.8288, 0.2805, 0.2022], ["Si", 0.9539, 0.6954, 0.0484], ["Si", 0.0903, 0.8022, 0.5751], ["O", 0.7443, 0.2467, 0.1038], ["N", 0.1589, 0.2221, 0.0054], ["O", 0.8249, 0.2007, 0.3148], ["Si", 0.9452, 0.9352, 0.392], ["Si", 0.1609, 0.3131, 0.8909], ["O", 0.382, 0.1699, 0.6822], ["Si", 0.0605, 0.3309, 0.248], ["O", 0.1551, 0.4003, 0.183], ["N", 0.1602, 0.7396, 0.4651], ["Si", 0.3772, 0.6682, 0.2687], ["O", 0.802, 0.4117, 0.2459], ["N", 0.4127, 0.6314, 0.9638], ["O", 0.0745, 0.0327, 0.8984], ["Si", 0.4202, 0.9783, 0.003], ["Sn", 0.2218, 0.1124, 0.3558], ["O", 0.509, 0.3661, 0.7086], ["Si", 0.3333, 0.1922, 0.5592], ["O", 0.6549, 0.5362, 0.126], ["N", 0.5823, 0.2348, 0.4902], ["Sn", 0.895, 0.935, 0.925], ["O", 0.0217, 0.6504, 0.9089], ["O", 0.5048, 0.2069, 0.8573], ["O", 0.0155, 0.4268, 0.3348], ["O", 0.5177, 0.9995, 0.9104], ["Si", 0.8865, 0.1646, 0.4356], ["O", 0.6992, 0.5797, 0.3425], ["O", 0.4046, 0.9426, 0.6798], ["O", 0.1126, 0.4391, 0.928], ["Si", 0.2805, 0.4407, 0.2125], ["N", 0.6471, 0.3794, 0.8843], ["N", 0.7869, 0.1317, 0.5349], ["Si", 0.0671, 0.8869, 0.1556], ["Si", 0.7647, 0.0398, 0.6473], ["O", 0.5954, 0.3874, 0.2877], ["O", 0.5522, 0.1251, 0.298], ["O", 0.3525, 0.7408, 0.5986], ["Sn", 0.33, 0.2449, 0.0313], ["O", 0.336, 0.1407, 0.2359], ["N", 0.5226, 0.4097, 0.9167], ["N", 0.4843, 0.9847, 0.1394], ["O", 0.4992, 0.4441, 0.4695], ["Si", 0.8201, 0.561, 0.6526]]}, "structure_after_r2scan": {"lattice_angstrom": [[11.898, 0.117, -0.376], [0.117, 12.084, 0.134], [-0.376, 0.134, 11.849]], "sites_fractional": [["O", 0.2035, 0.9521, 0.363], ["O", 0.9859, 0.8545, 0.4833], ["N", 0.2684, 0.5885, 0.2271], ["O", 0.9606, 0.2517, 0.5165], ["Si", 0.6009, 0.6624, 0.3933], ["N", 0.3108, 0.3278, 0.8649], ["Si", 0.3708, 0.4367, 0.4624], ["O", 0.9798, 0.9192, 0.254], ["Si", 0.4416, 0.3247, 0.8206], ["O", 0.3218, 0.5566, 0.4963], ["O", 0.9025, 0.5077, 0.563], ["O", 0.6448, 0.767, 0.7377], ["Si", 0.6465, 0.3823, 0.7471], ["N", 0.878, 0.7947, 0.7853], ["Si", 0.6904, 0.6473, 0.0457], ["N", 0.7369, 0.3551, 0.488], ["Si", 0.7113, 0.2418, 0.5719], ["Si", 0.3416, 0.6562, 0.8285], ["Si", 0.308, 0.8494, 0.6756], ["Si", 0.2995, 0.6904, 0.4885], ["Sn", 0.5712, 0.8513, 0.2081], ["O", 0.9537, 0.2933, 0.1773], ["Si", 0.6857, 0.4859, 0.2583], ["Si", 0.1633, 0.6658, 0.1505], ["O", 0.1123, 0.0158, 0.1022], ["Si", 0.6016, 0.3581, 0.4301], ["Sn", 0.576, 0.6317, 0.6766], ["O", 0.1826, 0.8852, 0.6224], ["Si", 0.2112, 0.8195, 0.3435], ["O", 0.2107, 0.1559, 0.522], ["N", 0.3443, 0.7573, 0.369], ["Si", 0.1599, 0.0781, 0.9856], ["O", 0.4091, 0.7547, 0.1678], ["N", 0.9875, 0.8432, 0.0281], ["O", 0.5002, 0.6139, 0.3067], ["O", 0.307, 0.7823, 0.7961], ["Si", 0.9706, 0.6848, 0.7662], ["Si", 0.143, 0.5707, 0.9186], ["O", 0.3985, 0.1233, 0.4612], ["N", 0.6907, 0.5018, 0.6865], ["O", 0.3861, 0.8502, 0.9856], ["O", 0.2267, 0.5869, 0.8185], ["Si", 0.4511, 0.7416, 0.0373], ["Si", 0.7657, 0.7896, 0.6848], ["N", 0.6324, 0.8001, 0.3659], ["O", 0.5929, 0.9965, 0.4571], ["O", 0.5561, 0.6617, 0.5159], ["N", 0.3047, 0.0647, 0.9868], ["O", 0.8431, 0.0247, 0.7715], ["N", 0.4517, 0.5876, 0.7702], ["N", 0.1607, 0.7996, 0.2035], ["Si", 0.4633, 0.1147, 0.1949], ["Sn", 0.8925, 0.3994, 0.4491], ["O", 0.7838, 0.6815, 0.605], ["O", 0.7988, 0.9384, 0.3729], ["O", 0.7178, 0.2771, 0.7036], ["O", 0.3319, 0.3338, 0.5393], ["O", 0.1037, 0.2947, 0.7468], ["N", 0.4825, 0.2109, 0.0942], ["O", 0.9725, 0.0573, 0.4248], ["N", 0.82, 0.6776, 0.0386], ["Sn", 0.0706, 0.1568, 0.6589], ["Si", 0.5356, 0.1173, 0.4345], ["Sn", 0.4876, 0.0613, 0.7666], ["O", 0.2006, 0.6354, 0.0244], ["Sn", 0.6088, 0.2615, 0.0087], ["O", 0.3313, 0.4021, 0.3351], ["Si", 0.5103, 0.5515, 0.9054], ["O", 0.8981, 0.5709, 0.7642], ["O", 0.3369, 0.3946, 0.1104], ["N", 0.5934, 0.7525, 0.0745], ["O", 0.6334, 0.601, 0.9267], ["N", 0.0556, 0.7107, 0.6683], ["N", 0.751, 0.8994, 0.5909], ["O", 0.1199, 0.2136, 0.3019], ["O", 0.0295, 0.6382, 0.1333], ["O", 0.6303, 0.0635, 0.6914], ["Si", 0.6954, 0.9039, 0.4518], ["Si", 0.8284, 0.2833, 0.2181], ["Si", 0.9496, 0.7035, 0.0335], ["Si", 0.0893, 0.7929, 0.5649], ["O", 0.7385, 0.2453, 0.1229], ["N", 0.151, 0.2227, 0.9773], ["O", 0.8298, 0.2057, 0.3343], ["Si", 0.9377, 0.9346, 0.381], ["Si", 0.1634, 0.3216, 0.8689], ["O", 0.3842, 0.1747, 0.685], ["Si", 0.062, 0.3295, 0.2592], ["O", 0.1449, 0.4069, 0.1933], ["N", 0.165, 0.7403, 0.4571], ["Si", 0.3783, 0.6698, 0.2692], ["O", 0.8048, 0.4118, 0.2661], ["N", 0.4106, 0.6318, 0.9642], ["O", 0.0782, 0.0255, 0.8807], ["Si", 0.4175, 0.9782, 0.0044], ["Sn", 0.2338, 0.1082, 0.3564], ["O", 0.5103, 0.3683, 0.7116], ["Si", 0.3358, 0.2016, 0.5598], ["O", 0.6631, 0.542, 0.1365], ["N", 0.5812, 0.2305, 0.4993], ["Sn", 0.9477, 0.9236, 0.8703], ["O", 0.0249, 0.6547, 0.9048], ["O", 0.5097, 0.2062, 0.8599], ["O", 0.0222, 0.4077, 0.3599], ["O", 0.5174, 0.9977, 0.9183], ["Si", 0.8862, 0.154, 0.4552], ["O", 0.7021, 0.5756, 0.3606], ["O", 0.3941, 0.9493, 0.6855], ["O", 0.1147, 0.4412, 0.9184], ["Si", 0.2742, 0.4453, 0.2125], ["N", 0.651, 0.38, 0.8958], ["N", 0.7913, 0.1241, 0.556], ["Si", 0.06, 0.8986, 0.1453], ["Si", 0.7561, 0.0257, 0.6589], ["O", 0.5982, 0.3901, 0.2945], ["O", 0.5486, 0.1363, 0.302], ["O", 0.3574, 0.7484, 0.599], ["Sn", 0.3224, 0.2478, 0.0278], ["O", 0.3328, 0.1349, 0.2298], ["N", 0.5229, 0.4082, 0.9222], ["N", 0.4848, 0.9847, 0.1441], ["O", 0.5071, 0.4412, 0.4761], ["Si", 0.818, 0.5546, 0.6516]]}, "run_times": ["r²SCAN and HSE06 on the channel's crystal in our DFT code (4 atoms): 11 s on 16 vCPUs (Intel Xeon).", "melt, quench and vibrations of the glass with PET-MAD, 6 runs (123 atoms): 2,297 to 3,417 s each on 4 vCPUs (AMD EPYC).", "r²SCAN relaxation of the glass in our DFT code, 4 runs (123 atoms): 362 to 623 s each on 16 vCPUs (Intel Xeon).", "levels of the glass in our DFT code, once with HSE06 and twice with dielectric-dependent PBE0, 4 runs (123 atoms): 435 to 542 s each on 16 vCPUs (Intel Xeon).", "r²SCAN relaxation of the glass in our DFT code, with no result, 2 runs: 536 to 1,487 s each on 16 vCPUs (Intel Xeon).", "melt and quench of the insulator on the channel with PET-MAD, 10 runs (299 atoms): 1,091 to 2,646 s each on 16 vCPUs (AMD EPYC, Intel Xeon).", "r²SCAN relaxation of the stack in our DFT code, 10 runs (389 atoms): 500 to 1,036 s each on 16 vCPUs (Intel Xeon)."]}